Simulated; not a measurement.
{"formula": "CsRbSrI4", "space_group": "I4mm", "property": "relaxed structure and formation energy", "method": {"name": "r²SCAN+rVV10", "program": "our DFT code"}, "notes": ["A learned potential took the relaxation's first steps, and DFT finished it. No distortion of lower symmetry was looked for, except any that an order of spins or orbitals brings, so the crystal may be unstable against one.", "The values with spin–orbit coupling rest on a further run, with no atom moved. All the others leave it out. In our tests on six compounds, our DFT code and VASP differed by 0.01 eV per atom on average in the coupling's effect on the formation energy.", "The hull is built from a list of measured and predicted phases of these elements, in the same method. Most of those were relaxed by a learned potential and then loosely by DFT, which in a few left the potential's cell as it was.", "A label such as I1 counts that element's sites, in the structure's order.", "The formation energy is relative to bcc Cs, bcc Rb, fcc Sr (ferromagnetic in r²SCAN+rVV10, unlike the real metal; the moments lower that metal by about 8 meV per Sr atom) and solid I₂.", "Our list of phases has no other structure of this formula, so none was compared.", "The gap of a halide in r²SCAN+rVV10 is typically 25 to 35% too narrow, by our tests.", "With spin–orbit coupling a gap in r²SCAN+rVV10 is usually too narrow, so it needn't be nearer the real one than the gap without."], "values": {"formation_energy_eV_per_atom": -1.781, "energy_above_hull_meV_per_atom": 72, "cohesive_energy_eV_per_atom": 3.12, "band_gap_eV": 4.13, "gap_is_direct": false, "least_direct_gap_eV": 4.26, "density_g_per_cm3": 3.63, "volume_Å3_per_atom": 53.2, "magnetic_order": "none", "formation_energy_with_spin_orbit_eV_per_atom": -1.765, "band_gap_with_spin_orbit_eV": 3.97, "least_direct_gap_with_spin_orbit_eV": 3.97, "dimensions_of_bonding": 3, "is_polar": true, "nearest_neighbours_Å": {"Sr–I": 3.15, "Rb–I": 3.6, "Cs–I": 3.67}, "neighbours": {"Cs": "9 I (1 at 3.67, 4 at 4.10 and 4 at 4.50 Å)", "Rb": "9 I (1 at 3.60, 4 at 4.02 and 4 at 4.49 Å)", "Sr": "6 I (4 at 3.15, 1 at 3.21 and 1 at 3.22 Å) [SrI₆ octahedron]", "I1": "1 Sr at 3.22 Å, 1 Rb at 3.60 Å and 4 Cs at 4.50 Å", "I2": "1 Sr at 3.21 Å, 1 Cs at 3.67 Å and 4 Rb at 4.49 Å", "I3": "2 Sr at 3.15 Å (176° apart), 2 Rb at 4.02 Å and 2 Cs at 4.10 Å"}, "lowest_mixture_of_other_formulas": [{"formula": "RbSr2I5", "space_group": "P2_1/c", "share_of_atoms": 0.49, "formation_energy_eV_per_atom": -1.914, "structure_is_from": "the Materials Project"}, {"formula": "CsI", "space_group": "Pm-3m", "share_of_atoms": 0.286, "formation_energy_eV_per_atom": -1.802, "structure_is_from": "the Materials Project"}, {"formula": "Rb4SrI6", "space_group": "R-3c", "share_of_atoms": 0.225, "formation_energy_eV_per_atom": -1.783, "structure_is_from": "Alexandria"}], "energy_above_that_mixture_meV_per_atom": 72}, "structure": {"cell": {"a": 6.289, "c": 18.83}, "sites": [["Cs", "2a", 0, 0, 0], ["Rb", "2a", 0, 0, 0.2723], ["Sr", "2a", 0, 0, 0.6343], ["I", "2a", 0, 0, 0.4633], ["I", "2a", 0, 0, 0.8049], ["I", "4b", 0, 0.5, 0.1395]], "relaxed_in": "r²SCAN+rVV10", "before_relaxation": {"source": "a calculated one from the Alexandria database", "space_group": "I4mm", "cell": {"a": 6.421, "c": 19.158}, "sites": [["Cs", "2a", 0, 0, 0], ["Rb", "2a", 0, 0, 0.2775], ["Sr", "2a", 0, 0, 0.6374], ["I", "2a", 0, 0, 0.4674], ["I", "2a", 0, 0, 0.8061], ["I", "4b", 0, 0.5, 0.1415]]}}, "notes_on_the_results": {"notes": ["Through its 6 I, Sr shares corners with 4 Sr (Sr–I–Sr 176°). That count leaves out Cs and Rb.", "No moments survive from a start with parallel spins.", "The band gap is indirect, from the zone-boundary point k = (0.5, 0.5, 0) to Γ. The least direct gap lies at Γ. Here k is in the reciprocal axes of the conventional cell."], "on_the_method": {"known_error": "On compounds with a large volume per atom in our tests, it missed measured formation enthalpies by 0.06 eV per atom and volumes by 1.7% on average. Its competing phases and elements may have used any of our builds. Put on one zero, their energies agreed within 0.13 meV per atom in nine of ten, but about one magnetic run in fifty ended in another state."}}, "run_times": {"relaxation_and_ground_state": ["The learned potential PET-MAD, first guess at the structure, which DFT may not use (7 atoms): 9 s on 4 vCPUs (AMD EPYC).", "Our DFT code, r²SCAN+rVV10 single point, 2 runs (7 atoms, 32 k-points): 18 s and 33 s (spin-polarised) on 4 vCPUs (Intel Xeon).", "Our DFT code, r²SCAN+rVV10 relaxation (7 atoms, 32 k-points, 6 steps): 36 s on 4 vCPUs (Intel Xeon).", "Our DFT code, r²SCAN+rVV10 relaxation (7 atoms, 100 k-points, 2 steps): 11 s on 16 vCPUs (Intel Xeon).", "Our DFT code, r²SCAN+rVV10 single point with band energies, 2 runs (7 atoms, 32 k-points): 19 s (bands at 14 k-points) and 35 s (bands at 40 k-points) on 4 vCPUs (Intel Xeon).", "Our DFT code, r²SCAN+rVV10+SOC single point with band energies, 2 runs (7 atoms, 32 k-points): 18 s (bands at 10 k-points) and 21 s (with a search for the band edges over many further k-points) on 16 vCPUs (Intel Xeon).", "Together these used 23 vCPU-minutes."]}}